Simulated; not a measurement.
{"formula": "CsTaBr6", "space_group": "F-43m", "property": "spin–orbit splittings at the band edges", "method": {"name": "r²SCAN with spin–orbit coupling", "program": "dft", "known_error": "In our tests on 11 semiconductors with no atom heavier than tellurium, r²SCAN's split-off energies were typically 5% under the measured ones (in Carrier and Wei, arXiv:cond-mat/0403409), while its gaps are usually too narrow, and its spin splittings have had only one test against measurement (Sakano et al., arXiv:1205.3005)."}, "notes": ["The bands, and so the gap, were made self-consistent with spin–orbit coupling, with no atom moved.", "The remaining notes are on the crystal's structure and ground state.", "The gap of a halide in r²SCAN+rVV10 is typically 25 to 35% too narrow, by our tests.", "With spin–orbit coupling a gap in r²SCAN+rVV10 is usually too narrow, so it needn't be nearer the real one than the gap without."], "caution": "Some of these results are doubtful; see the notes after them.", "structure": {"cell": {"a": 10.579}, "sites": [["Cs", "4a", 0, 0, 0], ["Ta", "4c", 0.25, 0.25, 0.25], ["Br", "24g", 0.0117, 0.25, 0.25]], "relaxed_in": "r²SCAN+rVV10", "starting_structure": "a calculated one, made by putting other elements into a structure from the Materials Project or the Crystallography Open Database and relaxing it with the learned potential PET-OMat"}, "values": {"r²SCAN_gap_without_the_coupling_eV": 2.16, "r²SCAN_gap_with_the_coupling_eV": 2.04, "valence_top_at": "Γ", "conduction_bottom_at": "Γ", "valence_spin_splitting_meV": 0, "conduction_spin_splitting_meV": 0}, "ground_state": {"method": "r²SCAN+rVV10", "program": "dft", "energy_above_hull_meV_per_atom": 31, "magnetic_order": "none"}, "notes_on_the_results": {"notes": ["Without the coupling, the valence edge at Γ is a threefold level. With it, the second pair of levels there lies under 1 meV lower than the first, and the third 264 meV lower. The closest fit to one threefold level has a split-off energy of 264 meV. That doesn't count as a value, since without the coupling another level lies 393 meV lower, and the coupling here may be strong enough to mingle the two.", "Without the coupling, the conduction edge isn't a threefold level that lies clear of the other bands, so it gets no split-off energy.", "Spins at the valence edge: the band's two branches lie within 1 meV of each other. At Γ the level is fourfold, or nearly, so no one linear coefficient describes it.", "Spins at the conduction edge: the band's two branches lie within 1 meV of each other. At Γ the level is fourfold, or nearly, so no one linear coefficient describes it.", "The remaining notes are on the crystal's structure and ground state.", "The crystal lies 31 meV per atom above another structure of this formula, one built by analogy with a form of CsTaI₆, in space group C2/c."]}, "run_times": {"this_property": ["r²SCAN single point, 2 runs (8 atoms): 8 s (3×3×3 k-mesh) and 13 s (5×5×5 k-mesh) on 4 vCPUs (Intel Xeon).", "r²SCAN single point with band energies, 2 runs (8 atoms, 3×3×3 k-mesh): 8 s (bands at 5 k-points) and 12 s (bands at 21 k-points) on 4 vCPUs (Intel Xeon).", "r²SCAN+SOC single point with band energies (8 atoms, 3×3×3 k-mesh, with a search for the band edges over many further k-points): 12 s on 16 vCPUs (AMD EPYC).", "Together these used 5.9 vCPU-minutes."]}}